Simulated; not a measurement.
{"formula": "CaMg4Zn", "space_group": "Pmma", "property": "plasma frequency and Fermi velocity", "method": {"name": "r²SCAN", "program": "The DFT code and BoltzTraP2 26.3.1", "known_error": "In our tests on 28 metals, its plasma frequencies missed the measured ones by 13% in the median and were mostly too high, most of all in the magnets Fe and FeSn, at 1.7 and 2.6 times the measured."}, "notes": ["BoltzTraP2 interpolated the bands from 2160 irreducible k-points. The sums over the Fermi surface are at 300 K, without spin–orbit coupling. The plasma frequency is Drude's, unscreened. All electrons are taken to have one mean free path λ, which isn't calculated. Correlations that make electrons heavier are left out."], "structure": {"cell": {"a": 8.542, "b": 4.372, "c": 7.713}, "sites": [["Ca", "2e", 0.25, 0, 0.3933], ["Mg", "2a", 0, 0, 0], ["Mg", "2f", 0.25, 0.5, 0.0455], ["Mg", "4j", 0.062, 0.5, 0.6968], ["Zn", "2e", 0.25, 0, 0.7893]], "relaxed_in": "r²SCAN", "starting_structure": "a calculated one from the Alexandria database"}, "values": {"plasma_frequency_eV": 4.83, "rms_fermi_velocity_1e5_m_per_s": 7.08, "resistivity_times_mean_free_path_1e-16_ohm_m2": 15.7, "lowest_plasma_frequency_eV": 3.58, "highest_plasma_frequency_eV": 5.68, "resistivity_times_mean_free_path_along_best_axis_1e-16_ohm_m2": 11.8, "resistivity_times_mean_free_path_along_worst_axis_1e-16_ohm_m2": 25.1}, "ground_state": {"method": "r²SCAN", "program": "dft", "energy_above_hull_meV_per_atom": 12, "magnetic_order": "none"}, "notes_on_the_results": {"notes": ["The plasma frequency is 5.68 eV along b, 5.01 along a and 3.58 along c, with a root mean square of 4.83. On their own k-mesh, these sums have 0.43 states per eV and atom at the Fermi level.", "The resistivity times λ is 11.8 × 10⁻¹⁶ Ω m² along b, 15.2 along a and 25.1 along c, with a harmonic mean of 15.7."]}, "run_times": {"this_property": ["r²SCAN single point with band energies, 9 runs (12 atoms, 168 k-points): from 10 s (bands at 138 k-points) to 48 s (bands at 2,160 k-points) on 16 vCPUs (AMD EPYC), summing to 2.9 min.", "BoltzTraP2, band interpolation and Boltzmann transport, 5 runs (12 atoms, 9 bands): from 5 s (60 irreducible k-points) to 34 s (2,160 irreducible k-points) on 4 vCPUs (AMD EPYC), summing to 71 s.", "Together these used 50 vCPU-minutes."]}}